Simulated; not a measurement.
{"formula": "LaMg2Sb2", "space_group": "I4/mmm", "property": "electric field gradients and quadrupole couplings", "method": {"name": "r²SCAN+rVV10", "program": "dft", "known_error": "In our tests on 74 crystals, none a known magnet or with a U, 83 quadrupole couplings lay typically 10% from the measured ones, but small ones can be far off, and in four salts with nearly degenerate d orbitals Fe's Mössbauer splittings were mostly 1.6 to 3 times too large."}, "notes": ["The gradients are for atoms at rest. Vzz is the tensor's principal value of largest size. A coupling is the size of eQVzz/h, for the isotope's tabulated quadrupole moment Q (Stone, IAEA, INDC(NDS)-0833, 2021).", "Spin–orbit coupling is left out, which can move the gradients at and beside Sb. In our tests it moved some heavy elements' by next to nothing, and Bi's in Bi₂Se₃ by over half.", "The gradients are those of the magnetic state, whose order, uneven filling of the orbitals or slight distortion can give a site a gradient or an asymmetry that the structure's symmetry forbids. Where it makes a site's atoms differ, the largest is given. An NQR line leaves out the hyperfine field of that order, which would split it."], "caution": "Some of these results are doubtful; see the notes after them.", "values": {"sites": {"La": {"Vzz_1e21_V_per_m2": 4.04, "asymmetry": 0.0, "isotope": "139La", "quadrupole_coupling_size_MHz": 20.1, "highest_NQR_line_MHz": 4.32}, "Mg": {"Vzz_1e21_V_per_m2": 0.2, "asymmetry": 0.0, "isotope": "25Mg", "quadrupole_coupling_size_MHz": 0.954, "highest_NQR_line_MHz": 0.286}, "Sb": {"Vzz_1e21_V_per_m2": 10.1, "asymmetry": 0.0, "Vzz_axis": "along c", "isotope": "121Sb", "quadrupole_coupling_size_MHz": 132, "highest_NQR_line_MHz": 39.6}}}, "structure": {"cell": {"a": 4.33, "c": 14.26}, "sites": [["La", "2a", 0, 0, 0], ["Mg", "4d", 0, 0.5, 0.25], ["Sb", "4e", 0, 0, 0.3822]], "relaxed_in": "r²SCAN+rVV10", "starting_structure": "a calculated one from the Alexandria database"}, "ground_state": {"method": "r²SCAN+rVV10", "program": "dft", "energy_above_hull_meV_per_atom": 105, "magnetic_order": "antiferromagnetic", "kind_of_order_is_decided_in_this_method": false}, "notes_on_the_results": {"notes": ["By Löwdin's projections, Sb's p orbital along the axis of Vzz holds 1.42 electrons, and the two across it 1.48 each on average. These counts move charge from anions to cations, so they compare only between sites with like neighbours, and to about 0.03 electron. In our tests an imbalance of under 0.2 electron followed the gradient poorly.", "At La and Mg, a coarser mesh of k-points may change the gradient by up to a quarter, or by 0.04 × 10²¹ V/m² where it is small.", "The remaining notes are on the crystal's structure and ground state.", "Another structure of this formula, one from Alexandria in space group P-3m1, lies 105 meV per atom below the crystal.", "The magnetic order is undecided, since the lowest states are too close to rank with confidence. Only some starts reach its moments, and DFT often gives such a metal moments that the real one lacks, so this one's may not be real."]}, "run_times": {"this_property": ["r²SCAN+rVV10 single point with electric field gradients, 2 runs (10 atoms, spin-polarised): 40 s (726 k-points) and 96 s (1,536 k-points) on 16 vCPUs (Intel Xeon).", "r²SCAN+rVV10 single point (10 atoms, 392 k-points, spin-polarised): 32 s on 16 vCPUs (Intel Xeon).", "Together these used 45 vCPU-minutes."]}}